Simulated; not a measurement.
{"formula": "TiPd9In2", "space_group": "P4/mmm", "property": "orbital make-up of the electronic states", "method": {"name": "r²SCAN, with Löwdin's projections of the states", "program": "our DFT code", "known_error": "In our tests on 61 crystals, our DFT code and VASP agreed within 0.05 eV on a centre and 1 point on a share nine times in ten, but another choice of orbitals often changes a share by 10 to 60% of itself, and typically moves a centre by 0.1 eV, or by 0.3 for an early metal's d and 0.7 for a metal's p."}, "notes": ["Our DFT code projects the states on free atoms' orbitals, made orthogonal by Löwdin's method, and our own script averages over energy, so counts and shares are approximate.", "A shell's centre is the mean energy of the middle 80% of its filled states, over all its element's atoms, and its marks are the means around their 10% and 90% points. Its count includes its share of the bonds, so a formally empty shell has one too.", "Energies are from the Fermi level, and states are counted down to −12 eV, or −17 for Ti 3d, In 5s and In 5p. A shell may have gaps between its marks, so its centre is a mean and needn't be a level. Weight in a distant band can pull a mark far out, and the centre too.", "Densities of states are of both spins, and are converged to about 5%, except beside narrow peaks and in dips. Those at the Fermi level are averaged over about 0.1 eV, so beside a steep edge they take in its tail.", "The rest of the states lies in shells that aren't named, such as most elements' outer s, or in no orbital, as between the atoms. Most metals' empty p shells aren't projected on, so their neighbours' counts and shares take in part of that weight.", "These states are calculated without spin–orbit coupling, which would split In 5p."], "values": {"filled_shells": {"Ti 3d": {"electrons_per_atom": 2.6, "centre_eV": -2.46, "lower_mark_eV": -4.7, "upper_mark_eV": -0.4}, "Pd 4d": {"electrons_per_atom": 9.3, "centre_eV": -2.69, "lower_mark_eV": -4.5, "upper_mark_eV": -0.9}, "In 5s": {"electrons_per_atom": 1.2, "centre_eV": -5.77, "lower_mark_eV": -7.8, "upper_mark_eV": -0.6}, "In 5p": {"electrons_per_atom": 1.9, "centre_eV": -3.65, "lower_mark_eV": -5.7, "upper_mark_eV": -1.1}}, "states_at_the_fermi_level_per_eV_per_atom": 0.55, "mean_states_per_eV_per_atom_in_ranges_from_the_fermi_level": {"−1.5 to 0 eV": 1.15, "−0.3 to 0 eV": 0.79, "0 to 0.3 eV": 0.34, "0 to 1.5 eV": 0.49}, "shares_at_the_fermi_level_percent": {"Pd 4d": 68, "Ti 3d": 9, "In 5p": 5, "In 5s": 5, "the rest": 14}, "states_at_the_fermi_level_per_eV_per_atom_of_its_element": {"Ti 3d": 0.62, "Pd 4d": 0.49, "In 5s": 0.15, "In 5p": 0.16}}, "structure": {"cell": {"a": 3.96, "c": 11.918}, "sites": [["Ti", "1a", 0, 0, 0], ["Pd", "1c", 0.5, 0.5, 0], ["Pd", "2e", 0, 0.5, 0.5], ["Pd", "2h", 0.5, 0.5, 0.3279], ["Pd", "4i", 0, 0.5, 0.1572], ["In", "2g", 0, 0, 0.3324]], "relaxed_in": "r²SCAN", "starting_structure": "a calculated one from the Alexandria database"}, "ground_state": {"method": "r²SCAN", "program": "our DFT code", "energy_above_hull_meV_per_atom": 11, "magnetic_order": "none"}, "notes_on_the_results": {"notes": ["Within 1.5 eV of the Fermi level the density of states, per eV and atom and averaged over about 0.1 eV, is highest (1.95) at the lower end of that range. Within 1.5 eV of the Fermi level it is lowest (0.13) at +0.50 eV."]}, "run_times": {"this_property": ["Our DFT code, r²SCAN single point with density of states (12 atoms, 243 k-points, 1,734-point k-mesh for the density of states): 26 s on 16 vCPUs (AMD EPYC)."]}}